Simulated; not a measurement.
{"material": "amorphous Si₉₅Al₅ oxynitride with 85% N", "nominal_atomic_percent": {"Al": 2.1, "N": 49.37, "O": 8.71, "Si": 39.82}, "how_its_cells_were_made": "The learned potential PET-MAD-S 1.6 cooled 6 melts of about 99 atoms (starting temperature 3700 to 4200 K) at 81 to 93 K/ps, with its pressure corrected to DFT's, to 45% of their starting temperature, and then to 300 K in a few ps. VASP, in r²SCAN+rVV10 without spin, then relaxed each glass's atoms and volume at 0 K. Springs kept the hot anions from pairing. So fast a quench leaves more disorder than a real glass has, and the composition may really crystallise or unmix.", "cell": "Number 1 of 6. One cell's values scatter about the glass's.", "atoms_in_the_cell": {"Al": 2, "N": 48, "O": 9, "Si": 39}, "structure": {"method": "A learned potential's quench, last relaxed in r²SCAN+rVV10 by our DFT code.", "cubic_cell_side_angstrom": 10.194, "positions_angstrom": {"Al": [[8.69, 8.14, 8.32], [0.45, 7.64, 3.05]], "N": [[8.05, 5.11, 1.52], [6.17, 1.28, 2.6], [8.18, 10.19, 0.98], [1.59, 6.19, 2.93], [9.91, 0.64, 3.28], [4.0, 7.45, 2.04], [4.1, 7.42, 9.36], [0.32, 8.57, 1.46], [4.63, 3.96, 9.02], [7.33, 0.89, 7.4], [6.31, 5.84, 10.1], [8.32, 7.47, 6.64], [7.06, 3.63, 7.21], [3.61, 1.75, 0.37], [3.37, 7.72, 4.76], [5.95, 5.96, 2.72], [3.72, 3.05, 6.34], [4.6, 0.23, 8.37], [4.53, 0.3, 4.78], [2.0, 3.1, 8.08], [6.04, 6.11, 7.7], [1.89, 1.29, 5.08], [2.59, 8.36, 7.33], [7.58, 3.57, 9.49], [0.47, 3.55, 3.11], [8.58, 2.51, 1.62], [0.08, 4.26, 0.08], [9.61, 2.07, 8.31], [1.86, 0.67, 7.66], [5.16, 9.5, 0.67], [6.83, 8.63, 8.92], [8.98, 6.84, 9.63], [2.8, 5.57, 7.37], [2.74, 4.25, 1.2], [10.07, 9.3, 8.82], [8.76, 5.04, 5.13], [0.08, 4.94, 7.9], [3.94, 5.21, 4.24], [6.03, 3.86, 4.72], [5.82, 8.7, 3.69], [0.76, 6.74, 5.9], [1.41, 6.94, 9.47], [5.67, 8.63, 6.5], [2.49, 9.44, 10.14], [7.08, 7.81, 1.36], [8.68, 2.59, 5.25], [0.69, 1.22, 1.04], [9.76, 0.24, 6.18]], "O": [[1.13, 8.9, 4.55], [6.4, 1.41, 10.11], [1.06, 4.03, 5.61], [5.4, 3.65, 1.33], [2.76, 0.38, 2.58], [7.33, 0.22, 4.83], [3.72, 2.6, 3.66], [6.37, 6.52, 5.1], [9.19, 7.44, 3.93]], "Si": [[5.77, 7.61, 2.45], [2.99, 9.78, 8.24], [3.86, 8.36, 0.61], [0.1, 5.8, 9.37], [2.32, 2.04, 6.66], [9.88, 3.78, 4.72], [3.25, 1.09, 3.99], [6.65, 7.18, 6.52], [4.72, 8.78, 5.01], [2.77, 6.96, 8.37], [8.66, 3.84, 0.59], [6.29, 4.96, 1.45], [1.97, 7.95, 5.73], [8.25, 1.0, 5.86], [4.9, 0.79, 10.02], [9.76, 10.07, 1.66], [7.51, 3.84, 5.61], [6.89, 9.2, 0.44], [3.99, 3.47, 0.45], [0.53, 0.27, 4.75], [6.35, 4.54, 8.59], [0.87, 8.51, 10.01], [1.2, 5.29, 6.68], [6.06, 0.23, 3.81], [0.44, 3.42, 8.69], [3.22, 6.57, 3.4], [5.64, 5.42, 4.23], [7.84, 6.51, 0.59], [2.34, 0.8, 1.04], [3.44, 4.0, 7.79], [5.71, 7.07, 9.03], [6.09, 9.84, 7.66], [0.15, 0.49, 7.82], [7.87, 2.43, 8.2], [4.28, 3.58, 4.8], [10.09, 2.13, 2.34], [7.27, 1.42, 1.43], [9.22, 6.72, 5.39], [1.56, 4.62, 2.23]]}}, "density": {"method": "The volume that VASP's r²SCAN+rVV10 gave after the learned potential's quench.", "known_error": "It was 4% from the measured density (root mean square) in 45 oxide glasses and dense films.", "g_per_cm3": 3.08}, "thermal_conductivity": {"method": "Calculated by the harmonic theory of Allen and Feldman, in r²SCAN+rVV10 without spin, by our plane-wave PAW DFT code. That relaxed the cell's atoms again at its volume, to 0.003 eV/Å, and found its force constants by perturbation theory, at 500 eV and Γ. They were interpolated to 4×4×4 wavevectors, with the long-ranged forces of the Born charges. A mode's diffusivity sums its couplings to the others by the heat flux, and we gave that sum's delta function a Gaussian's standard deviation of 1.9 meV, which is four spacings of the lower half of the modes. The modes have Bose–Einstein statistics, and the structure is frozen at every temperature. Anharmonicity, the long free paths of sound waves, any electrons' heat and a film's interfaces are left out.", "known_error": "It usually reads low, and it failed its check on films. For about 55 bulk oxide glasses at room temperature, it gave a median 0.8 of the measured value, and 0.65 to 1.1 for eight in ten. About a quarter of those were measured as diffusivities, which we multiplied by our own heat capacities. For 19 oxide and nitride films the median was 0.8 too, but that range was 0.5 to 1.6, and it predicted the changes between one laboratory's films no better than assuming none. In–Zn and In–Ga–Zn oxides read 0.45 to 0.75, and no oxide of Hf or Zr could be checked. Other temperatures are nearly unchecked, and the cold values can be much lower still, as Si₃N₄'s was at 100 K.", "cautions": ["Some of these results are doubtful; see the notes after them."], "at_300_k_w_per_m_k": 1.4, "along_x_y_and_z_at_300_k_w_per_m_k": [1.43, 1.52, 1.26], "by_temperature_w_per_m_k": {"100 K": 0.497, "150 K": 0.82, "200 K": 1.07, "250 K": 1.26, "300 K": 1.4, "400 K": 1.59, "500 K": 1.71, "600 K": 1.78}, "notes_on_the_results": {"cautions": ["In this cell, halving or doubling the Gaussian changes the value at 100 K by 17%."]}}, "dielectric_response": {"method": "Perturbation theory in r²SCAN+rVV10 by our DFT code, on a shifted 2×2×2 mesh, with the ions' part from the harmonic modes at Γ. One soft mode can dominate that part in a cell.", "known_error": "These weren't themselves checked against measurements. In 356 oxide cells both constants were a median 2% above those of a method in VASP, whose static constant erred by about 25% against measured oxides. That one was 1.6 to 1.8 times too high for five of nine films with much La or Zr, and only 0.4 to 0.6 of the four highest measured constants, those of Nb₂O₅, SrTa₂O₆, LaLuO₃ and a bismuth borate.", "electronic_dielectric_constant": 3.96, "static_dielectric_constant": 8.76, "mean_born_charges_e": {"Al": 2.87, "N": -2.43, "O": -2.06, "Si": 3.31}}, "run_times": ["r²SCAN+rVV10 relaxation, perturbation theory with a field and Allen–Feldman sums in our DFT code (98 atoms): 310 s on 16 vCPUs (AMD EPYC)."]}